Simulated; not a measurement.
{"film": "amorphous In–Ga–Zn oxide (In:Ga:Zn = 1:3:6)", "defect": "a proton", "series": "Protons in whole cells of amorphous In–Ga–Zn oxides, from film to film", "method": "Plane-wave PAW DFT in our DFT code, at the one k-point (¼, ¼, ¼) and at the film's own fixed lattice. r²SCAN found the structures, with the middle of a smooth cutoff at 330 eV in the searches and then at 540 eV. HSE06, DD-PBE0 and HISS are single points at those structures, at 510 eV. DD-PBE0 has 1/ε∞ = 0.288 of exact exchange, by the film's calculated ε∞, and HISS is a double range-separated hybrid. An even number of electrons was relaxed without spin, and then tested for a lower magnetic state in r²SCAN, but not in the hybrids. \"HSE06, relaxed\" has each structure converged again in HSE06. The search alone was at the k-point (½, ½, ½). A site is named by the metals about its O in the perfect film. The proton was relaxed from three starts on every O, and from more on the lower ones, with no anneal of the film. The hydride was relaxed in holes throughout the cell, and again about the lowest. A minimum or a hop wasn't kept if its atoms that move over 0.5 Å are 20 or more, and form a chain across the cell, and so join their own images. A glass can relax for good when it's disturbed. So at low or limiting minima the defect was undone and the film relaxed, and any gain of over 0.05 eV was added back there, and at each minimum that is nearer to that film than to the first. That test can miss a gain, so a low site may still owe some of its depth to one. It can also find a gain that a form hadn't taken, which puts that form too high. At −1, H was also searched throughout the cell as a hydroxyl beside two electrons that metals trap, mostly by drawing two metals together as the O between them made way. That search was at (¼, ¼, ¼), and passed over any form whose undoing left the glass itself lower. Each such form has its own correction for images. It had no hops, so how fast it arises is unknown. Hops between those minima were then tried in rounds, the likeliest to carry the flow first, by nudged elastic bands or from guessed saddles, and each saddle was converged and relaxed down both sides. It gets the lesser of their gains, and lies no lower than either. A converged elastic band also joins its own ends, at its top, and a low one that failed to was run longer, with twice the images. A band can step over a narrow saddle or a gain, or pass through a minimum or a hop that spans the cell, and so may join its ends too low. The search paired only minima whose O lie within 3.5 Å in the perfect film, and tried at most two hops between two O. But the film can shift two O together, so a last stage also allowed pairs whose O lie further apart, and any hop that was guessed to be low. It tried those that were likely to lower the way across, in up to six rounds. The long-range barrier is the top of the lowest way that was found from a site to its own periodic image, over the cell's lowest site, without the zero-point energy. The diffusivity D is that of one defect in equilibrium on the whole periodic network, as the mean of three axes. The search aims at the lowest way in any direction, so D is often that of one channel, which repeats from cell to cell. Rates are from harmonic transition-state theory with quantum modes and no thermal expansion, times Skodje and Truhlar's tunnelling factor for a parabolic barrier. A prefactor is one saddle's rate divided by exp(−barrier/kT), so it includes the zero-point energy, which the barrier leaves out. Every method's rate has r²SCAN's prefactor, in which any other mode within 15 cm⁻¹ of zero counts as 15. The modes are the whole cell's, at the search's settings. A site's share of the time includes its vibrations' free energy, and a rate from the lowest site counts only for that site's share. Only the sites and saddles that matter most were converged at 540 eV, and have their own hybrids and modes. The rest keep the search's energies, moved as those moved on average, though a hybrid can reorder them by a few tenths of an eV. A linear fit of ours, of the hybrids' energies to interatomic distances, then picked any further minima of charge +1 that a hybrid might put under the lowest, and up to three of those were converged too. One was passed over if it lay in another relaxed film, or if its own or a neighbour's undoing showed a gain in r²SCAN, or by that fit one of over half its depth in a hybrid. No value is the fit's. It also picked saddles to converge, where their assumed heights made a hybrid's way across seem too low or too high. A step's free energy is never taken as lower than that of either end. Where unconverged minima more than halved D in that way, the weightiest were converged too. A missed hop would make D too low, and a missed deeper site too high. A real film also has rarer and deeper sites than one cell, and other defects that trap, so fewer defects should move more slowly there. A formation energy has the Fermi level at the same method's conduction edge, with the atoms at rest, counts O from ½O₂ and H from ½H₂, and has Kumagai and Oba's correction for a charge's images, as the mean over the cell's converged structures at that charge. The level is the Fermi level at which the lowest forms that were found at the two charges tie, wherever they lie in the cell. It's counted from that edge, so one in the gap is negative. D at the edge is for the Fermi level at the conduction edge, if the proton freely becomes the cell's lowest hydride or, where that was searched, its lowest hydroxyl beside two trapped electrons, which are assumed not to move. It counts H's own three modes in each. A hydride can in fact hop, which may raise it by several decades where the (+1/−1) level is in the gap, while a lower form at −1 would lower it. In, Ga and Zn count as bonded to O within 2.65, 2.35 and 2.5 Å, and to H within 2.45, 2.2 and 2.25. A bond to O is broken or made if it passes that by 0.15 Å on both sides.", "film's_making": "The film is modelled by 8 cubic, periodic and stoichiometric cells of 154 atoms, with no surface and no hydrogen of their own. A learned potential cooled each from a melt, at 10 K/ps from 1,900 to 700 K, at no pressure. r²SCAN relaxed the cells to zero pressure, though a cube keeps a shear stress of about 1 GPa, and aged them: it put a vacancy (neutral, and +2) or a proton at each O, or a hydride beside each metal atom, relaxed, undid that and relaxed again, and kept any form that was over 0.04 eV lower with no O–O or metal–metal bond. A wider search can still find lower ones. A sputtered or ALD film isn't made so, and its structure may differ.", "known_errors": "In six cells of different compositions, r²SCAN's search went on with more starts at every O and about 70% more hops, but within its limits on which minima it pairs. That moved the barrier by at most 0.04 eV (3%), and D at 300 °C by at most 0.4 of a decade. An anneal by a learned potential, of 32 ps at up to 900 K, then led to a deeper site in two, by 0.12 and 0.18 eV (9 and 15% of the barrier, and about a decade in D), or in all six, by up to 0.5, if changes that span the cell count. In 14 cells the lowest site and the two weightiest saddles were converged again in a cell eight times as large, in r²SCAN at the lower cutoff and with no new search. The heights of 27 saddles moved by 0.12 eV (root mean square; 9% of the mean barrier), and by up to 0.3, while 1 didn't converge. None of those cells was of lowered density. Some of a site's depth in a hybrid may be a gain of the film's that r²SCAN lacks. The remaining tests were of single hops in such films. At the full cutoff and with opposite finite differences, 12 hops' r²SCAN prefactors moved by 0.08 of a decade (root mean square; 20%), but the harmonic approximation itself wasn't tested. At the same structures, 31 r²SCAN barriers differed in VASP by 0.05 eV (root mean square; 6%). Against the RPA at the same structures, 36 barriers of defects with H were on average 12% lower in r²SCAN, and 7 to 8% in HSE06 and DD-PBE0, while HISS's scattered by 12%. For 24 of bare vacancies, the root mean square difference was 5% in HSE06 and DD-PBE0, 10% in r²SCAN and 14% in HISS.", "lab_check": "For H⁺ in crystalline In₂O₃, HSE06's diffusivity at 450 °C was 6 times the measured one, within our bar of 30 times, but its activation energy was 44% (0.21 eV) too high, which misses our bar of 25%. In amorphous InGaZnO₄, HSE06's diffusivity (a geometric mean of eight cells) was off from four measured ones by a factor of 12 (from the logarithms' root mean square), within the bar of 30, being about 12 times too low at 100 °C and 19 times too high at 400. Its activation energy was 54% (0.44 eV) over the slope through those four, which misses the bar of 25%, and the other methods' were 46 to 68% over. The search was widened after the first comparison, in which HSE06 had a factor of 14 and 61%. The four are from one study, by way of a later paper's figure, of films rich in H whose ratio we took to be 1:1:1, and don't lie on one line: deuterium's slope up to 200 °C is 0.89 eV, and H's from 300 °C is 1.29. In crystalline ZnO, where we set no bar as measured slopes disagree, HSE06's diffusivity at 300 °C was about 85 times two measured ones, which traps may lower. Models of films' anneals and transistors' drift that were built on like calculations have missed their tests against measurements.", "cell": {"name": "cell 2", "atoms": "In7 Ga21 Zn42 O84", "side_Å": 12.38, "film's_density_g/cm³": 5.44, "defects_per_cm³": "5e+20"}, "search": "384 relaxations and 365 tried hops (5 of them in the last stage) gave 315 minima and 292 saddles that were kept. Of those, 2 sites and 16 tops were converged at 540 eV and kept, which in r²SCAN at 300 °C have 100% of the defect's time and 75% of the resistance. The main ones are given.", "lowest_sites": [{"site": "O 77 (InZn2)", "hydrogen": [{"nearest_O_Å": 1.001, "next_O_Å": 1.74, "between_those_O_Å": 2.71, "nearest_O's_metals": "Zn at 2.03 Å (4 O), Zn at 2.12 Å (5 O), In at 2.28 Å (5 O)", "Bader_charge_e": 0.62}], "film's_change": {"furthest_move": "O by 0.40 Å"}, "over_the_lowest_eV": {"r²SCAN": 0.0, "HSE06": 0.0, "DD-PBE0": 0.0, "HISS": 0.0, "HSE06, relaxed": 0.0}, "share_of_the_defect's_time_in_r²SCAN": {"100 °C": "96%", "400 °C": "86%"}}, {"site": "O 111 (GaZn2)", "hydrogen": [{"nearest_O_Å": 1.026, "next_O_Å": 1.6, "between_those_O_Å": 2.62, "nearest_O's_metals": "Ga at 1.89 Å (4 O), Zn at 2.09 Å (4 O), Zn at 2.20 Å (4 O)", "Bader_charge_e": 0.63}], "film's_change": {"furthest_move": "O by 0.45 Å"}, "over_the_lowest_eV": {"r²SCAN": 0.1, "HSE06": 0.09, "DD-PBE0": 0.1, "HISS": 0.11, "HSE06, relaxed": 0.09}, "share_of_the_defect's_time_in_r²SCAN": {"100 °C": "4%", "400 °C": "12%"}}], "lowest_way_across_in_r²SCAN": {"steps": 21, "sites": "O 98 (InGaZn), O 92 (Ga2Zn), O 144 (GaZn2), O 101 (Zn4), O 151 (GaZn2), O 76 (GaZn3), O 148 (GaZn2), O 98 (InGaZn)"}, "limiting_steps": [{"step": "the proton turns on its O", "top": "a saddle", "sites": ["InGaZn"], "H_moves_Å": 2.5, "film's_change": {"furthest_move": "O by 0.50 Å"}, "hydrogen": [{"nearest_O_Å": 0.963, "next_O_Å": 2.35, "between_those_O_Å": 3.01, "nearest_O's_metals": "Ga at 1.89 Å (4 O), In at 2.10 Å (5 O)", "Bader_charge_e": 0.58}], "atoms_within_3.5_Å_of_the_moving_H_xyz": "H 0.00 0.00 0.00; O -0.68 0.32 -0.60; Zn 1.37 -0.45 1.78; O 1.65 1.34 1.01; Ga -1.91 1.51 0.19; O -0.34 -0.14 2.54; In -0.14 -0.18 -2.57; O -0.93 -2.41 0.61; O 1.79 0.47 -1.98; Zn -1.82 -1.07 1.72; Ga 2.04 1.81 -0.75; O 1.98 -2.03 0.95; O -3.03 0.24 0.92; O -1.20 2.75 1.37; O 0.78 3.08 -1.03; Zn 0.68 2.60 2.19; Ga -1.85 -2.82 -0.86", "imaginary_wavenumber_cm⁻¹": 333, "over_the_lowest_site_eV": {"r²SCAN": 1.25, "HSE06": 1.3, "DD-PBE0": 1.3, "HISS": 1.32, "HSE06, relaxed": 1.3}, "prefactor_from_r²SCAN's_lowest_site_THz": {"100 °C": 49.0, "200 °C": 52.0, "300 °C": 55.0, "400 °C": 57.0}, "share_of_the_network's_resistance_in_r²SCAN": {"100 °C": "47%", "400 °C": "20%"}, "sets_the_barrier_in": ["r²SCAN", "HSE06", "DD-PBE0", "HISS", "HSE06, relaxed"]}, {"step": "the proton turns on its O", "top": "a saddle", "sites": ["Zn4"], "H_moves_Å": 1.83, "film's_change": {"furthest_move": "Zn by 0.95 Å", "move_over_0.5_Å": "1 Zn and 1 O", "bonds_broken": "2 Zn–O", "bonds_made": "1 Zn–O"}, "hydrogen": [{"nearest_O_Å": 0.981, "next_O_Å": 2.02, "between_those_O_Å": 2.72, "nearest_O's_metals": "Zn at 1.95 Å (4 O), Zn at 2.02 Å (4 O), Zn at 2.49 Å (4 O), Zn at 2.49 Å (6 O)", "Bader_charge_e": 0.6}], "atoms_within_3.5_Å_of_the_moving_H_xyz": "H 0.00 0.00 0.00; O 0.35 0.61 -0.69; O -1.74 -1.02 -0.07; Zn -1.63 0.70 -1.10; Zn 1.89 -0.41 -1.31; Zn 1.59 1.10 1.41; O -1.11 1.67 1.51; O 0.69 -0.22 2.45; O 2.91 0.20 0.28; Zn -1.19 0.11 2.83; Ga -1.79 -2.17 -1.50; O -1.94 -0.47 -2.69; Zn 1.15 2.12 -2.50", "imaginary_wavenumber_cm⁻¹": 116, "over_the_lowest_site_eV": {"r²SCAN": 1.2, "HSE06": 1.22, "DD-PBE0": 1.21, "HISS": 1.19, "HSE06, relaxed": 1.22}, "prefactor_from_r²SCAN's_lowest_site_THz": {"100 °C": 67.0, "200 °C": 72.0, "300 °C": 76.0, "400 °C": 80.0}, "share_of_the_network's_resistance_in_r²SCAN": {"100 °C": "9%", "400 °C": "10%"}}, {"step": "the proton moves to another O", "top": "a saddle", "sites": ["GaZn2", "Zn4"], "H_moves_Å": 0.78, "film's_change": {"furthest_move": "Zn by 0.57 Å", "move_over_0.5_Å": "1 Zn and 1 O", "bonds_broken": "2 Zn–O", "bonds_made": "2 Zn–O"}, "hydrogen": [{"nearest_O_Å": 1.089, "next_O_Å": 1.39, "between_those_O_Å": 2.44, "nearest_O's_metals": "Zn at 1.94 Å (4 O), Zn at 1.97 Å (4 O), Zn at 2.07 Å (5 O)", "Bader_charge_e": 0.63}], "atoms_within_3.5_Å_of_the_moving_H_xyz": "H 0.00 0.00 0.00; O 0.68 0.74 -0.41; O -1.15 -0.76 0.17; Zn -0.98 1.31 -1.29; Zn 1.61 1.38 1.33; Zn 2.28 -0.12 -1.10; Ga -1.31 -1.83 -1.31; O -0.55 2.04 1.78; O -1.46 -0.15 -2.53; O 1.18 0.17 2.78; Zn -2.58 -1.18 1.41; Zn -0.70 0.45 3.09; O 0.12 -2.49 -2.21; O 3.27 0.56 0.48; Zn -2.47 2.00 1.38", "imaginary_wavenumber_cm⁻¹": 69, "over_the_lowest_site_eV": {"r²SCAN": 1.15, "HSE06": 1.15, "DD-PBE0": 1.16, "HISS": 1.18, "HSE06, relaxed": 1.15}, "prefactor_from_r²SCAN's_lowest_site_THz": {"100 °C": 73.0, "200 °C": 51.0, "300 °C": 41.0, "400 °C": 35.0}, "share_of_the_network's_resistance_in_r²SCAN": {"100 °C": "6%", "400 °C": "9%"}}], "long-range_barrier_eV": {"r²SCAN": 1.25, "HSE06": 1.3, "DD-PBE0": 1.3, "HISS": 1.32, "HSE06, relaxed": 1.3}, "its_range_across_methods": {"eV": 0.06, "percent_of_their_mean": 5}, "that_barrier_plus_the_lowest_site's_formation_energy_eV": {"r²SCAN": 0.17, "HSE06": 0.43, "DD-PBE0": 0.87, "HISS": 0.8, "HSE06, relaxed": 0.45}, "level_(+1/−1)_between_the_lowest_forms,_with_H⁻_alone_at_−1,_from_the_conduction_edge_eV": {"r²SCAN": 0.86, "HSE06": 0.64, "DD-PBE0": 0.18, "HISS": 0.21, "HSE06, relaxed": 0.61}, "that_level_with_the_lower_of_H⁻_and_a_hydroxyl_beside_two_trapped_electrons_eV": {"r²SCAN": 0.64, "HSE06": 0.4, "DD-PBE0": -0.04, "HISS": 0.02, "HSE06, relaxed": 0.38}, "methods_agree_on_that_one's_sign": false, "diffusivity": {"100 °C": {"log10_of_D_in_cm²/s": {"r²SCAN": -17.4, "HSE06": -17.8, "DD-PBE0": -17.8, "HISS": -17.8, "HSE06, relaxed": -17.8}, "range_in_decades": 0.4, "log10_of_D_at_the_edge": {"r²SCAN": -17.4, "HSE06": -17.8, "DD-PBE0": -18.8, "HISS": -17.9, "HSE06, relaxed": -17.8}, "proton's_over_deuteron's_in_r²SCAN": 1.5}, "200 °C": {"log10_of_D_in_cm²/s": {"r²SCAN": -13.9, "HSE06": -14.1, "DD-PBE0": -14.1, "HISS": -14.1, "HSE06, relaxed": -14.1}, "range_in_decades": 0.2, "log10_of_D_at_the_edge": {"r²SCAN": -13.9, "HSE06": -14.1, "DD-PBE0": -15.0, "HISS": -14.2, "HSE06, relaxed": -14.1}, "proton's_over_deuteron's_in_r²SCAN": 1.4}, "300 °C": {"log10_of_D_in_cm²/s": {"r²SCAN": -11.6, "HSE06": -11.7, "DD-PBE0": -11.8, "HISS": -11.7, "HSE06, relaxed": -11.7}, "range_in_decades": 0.2, "log10_of_D_at_the_edge": {"r²SCAN": -11.6, "HSE06": -11.7, "HSE06, relaxed": -11.7}, "proton's_over_deuteron's_in_r²SCAN": 1.3}, "400 °C": {"log10_of_D_in_cm²/s": {"r²SCAN": -10.0, "HSE06": -10.1, "DD-PBE0": -10.1, "HISS": -10.1, "HSE06, relaxed": -10.1}, "range_in_decades": 0.1, "log10_of_D_at_the_edge": {"r²SCAN": -10.0, "HSE06": -10.1, "DD-PBE0": -10.7, "HISS": -10.2, "HSE06, relaxed": -10.1}, "proton's_over_deuteron's_in_r²SCAN": 1.3}}, "Arrhenius_fit_of_D": {"activation_energy_eV": {"r²SCAN": 1.24, "HSE06": 1.28, "DD-PBE0": 1.29, "HISS": 1.28, "HSE06, relaxed": 1.28}, "log10_of_D0_in_cm²/s": {"r²SCAN": -0.7, "HSE06": -0.5, "DD-PBE0": -0.5, "HISS": -0.5, "HSE06, relaxed": -0.5}}, "notes": ["The defect was undone at 41 minima of charge +1, and the film gained under 0.05 eV at each.", "At 2 of these sites and saddles the modes failed, or didn't suit a minimum or a saddle, so the others' stand in."], "run_times": ["rough r²SCAN relaxations of a search, in our DFT code, 43 runs (154 atoms): 33 to 272 s each on 4 vCPUs (AMD EPYC, Intel Xeon).", "rough r²SCAN searches for saddles, from guesses or nudged elastic bands, with their descents, in our DFT code, 120 runs (155 atoms): 534 to 4,447 s each on 4 vCPUs (AMD EPYC, Intel Xeon).", "rough r²SCAN searches for saddles, from guesses or nudged elastic bands, with their descents, in our DFT code, 5 runs (155 atoms): 76 to 280 s each on 8 vCPUs (AMD EPYC, Intel Xeon).", "rough r²SCAN nudged elastic bands with twice the images, and their saddles and descents, in our DFT code (155 atoms): 1,121 s on 8 vCPUs (Intel Xeon).", "rough r²SCAN relaxations of a search, in our DFT code, 4 runs (154 atoms): 69 to 167 s each on 8 vCPUs (AMD EPYC, Intel Xeon).", "r²SCAN relaxation and single point, in our DFT code, 2 runs (155 atoms): 12 s each on one H200.", "single points in HSE06, DD-PBE0, HISS, with the search for lower states, in our DFT code, 13 runs (155 atoms): 34 to 47 s each on one H200.", "HSE06 relaxation and single point, in our DFT code, 2 runs (155 atoms): 19 s each on one H200.", "the whole cell's rough r²SCAN force constants, by finite differences, in our DFT code, 14 runs (155 atoms): 100 to 132 s each on one H200.", "r²SCAN saddle search and single point, in our DFT code, 10 runs (155 atoms): 12 to 14 s each on one H200.", "HSE06 saddle search and single point, in our DFT code, 10 runs (155 atoms): 21 to 28 s each on one H200.", "HSE06 saddle search and single point, in our DFT code, 6 runs (155 atoms): 26 to 31 s each on one H100.", "r²SCAN saddle search and single point, in our DFT code, 2 runs (155 atoms): 13 to 16 s each on one H100.", "single points in HSE06, DD-PBE0, HISS, with the search for lower states, in our DFT code, 5 runs (155 atoms): 37 to 51 s each on one H100.", "the molecule H₂ in each method, in our DFT code (2 atoms): 46 s on one H200.", "r²SCAN saddle search and single point, in our DFT code, 4 runs (155 atoms): 172 to 190 s each on 8 vCPUs (AMD EPYC).", "the whole cell's rough r²SCAN force constants, by finite differences, in our DFT code, 4 runs (155 atoms): 113 to 174 s each on one H100."]}